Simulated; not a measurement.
{"formula": "Mn4CoZnN2", "space_group": "P-6m2", "property": "altermagnetism and spin splitting", "method": {"name": "r²SCAN", "program": "dft", "known_error": "Its classing of a given order agreed with a second analysis for all 137 antiferromagnets in our tests, so it is as sure as the calculated order and structure."}, "notes": ["The remaining notes are on the crystal's structure and ground state.", "r²SCAN can give a metal moments that are too large, or that the real one lacks, and can choose the wrong order.", "r²SCAN's large moments on Mn made several metals' volumes over 5% too large in our tests."], "caution": "The crystal's structure or ground state is in some doubt; see the notes after the results.", "structure": {"cell": {"a": 2.842, "c": 12.908}, "sites": [["Mn", "2g", 0, 0, 0.3337], ["Mn", "2h", "1/3", "2/3", 0.151], ["Co", "1a", 0, 0, 0], ["Zn", "1d", "1/3", "2/3", 0.5], ["N", "2i", "2/3", "1/3", 0.2456]], "relaxed_in": "r²SCAN", "starting_structure": "a calculated one from the Open Quantum Materials Database"}, "values": {"is_altermagnet": false, "largest_spin_moment_within_a_sphere_μB": 3.02}, "ground_state": {"method": "r²SCAN", "program": "dft", "energy_above_hull_meV_per_atom": 115, "magnetic_order": "antiferromagnetic"}, "notes_on_the_results": {"notes": ["In the calculated order, spins are opposed in 1/3 of the Co–Mn2 pairs at 2.55 Å and in 2/3 of the Co–Co pairs at 2.84 Å. An element's sites are numbered as they come in the structure. The real crystal's pattern can be another.", "It isn't an altermagnet, since a translation takes one spin's atoms to the other's, which makes the two spins' bands the same at every k-point. None of the orders that were searched is one.", "The remaining notes are on the crystal's structure and ground state.", "In its magnetic order, a distortion strains the crystal by up to 0.5% and shifts atoms by up to 0.08 Å, which is averaged out in the structure that is given."]}}